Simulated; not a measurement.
{"formula": "Cs2CaP2O6", "space_group": "R-3m", "property": "spin–orbit splittings at the band edges", "method": {"name": "r²SCAN with spin–orbit coupling", "program": "dft", "known_error": "In our tests on 11 semiconductors with no atom heavier than tellurium, r²SCAN's split-off energies were typically 5% under the measured ones (in Carrier and Wei, arXiv:cond-mat/0403409), while its gaps are usually too narrow, and its spin splittings have had only one test against measurement (Sakano et al., arXiv:1205.3005)."}, "notes": ["The bands, and so the gap, were made self-consistent with spin–orbit coupling, with no atom moved.", "The crystal has an inversion, which with time reversal keeps every level twofold, so no band's spins are split.", "Coordinates of k are in the reciprocal axes of the conventional cell.", "The remaining notes are on the crystal's structure and ground state.", "The gap in r²SCAN is typically 20 to 30% too narrow, by our tests."], "values": {"r²SCAN_gap_without_the_coupling_eV": 5.71, "r²SCAN_gap_with_the_coupling_eV": 5.71, "valence_top_at": "zone-boundary point k = (0, 0, 1.5)", "conduction_bottom_at": "Γ", "valence_spin_splitting_meV": 0, "valence_spin_splitting_coefficient_α_eV_Å": 0, "conduction_spin_splitting_meV": 0, "conduction_spin_splitting_coefficient_α_eV_Å": 0}, "structure": {"cell": {"a": 6.045, "c": 17.112}, "sites": [["Cs", "6c", 0, 0, 0.2274], ["Ca", "3a", 0, 0, 0], ["P", "6c", 0, 0, 0.435], ["O", "18h", 0.1407, 0.8593, 0.5907]], "relaxed_in": "r²SCAN", "starting_structure": "a guess, made by putting other elements into another crystal's structure, and relaxing or resizing it with learned potentials"}, "ground_state": {"method": "r²SCAN", "program": "dft", "energy_above_hull_meV_per_atom": 9, "magnetic_order": "none"}, "notes_on_the_results": {"notes": ["Without the coupling, the conduction edge at Γ has three levels within 230 meV. With it, the second pair of levels there lies 230 meV higher than the first, and the third 231 meV higher. The closest fit to one threefold level has a split-off energy of under 1 meV. That doesn't count as a value, since unrelated levels can fit so small an energy by chance.", "Without the coupling, the valence edge isn't a threefold level that lies clear of the other bands, so it gets no split-off energy."]}, "run_times": {"this_property": ["r²SCAN+SOC single point with band energies (11 atoms, 4×4×4 k-mesh, with a search for the band edges over many further k-points): 7 s on 16 vCPUs (Intel Xeon)."]}}